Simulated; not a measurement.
{"formula": "K4RuO5", "space_group": "C2", "property": "effective masses", "method": {"name": "r²SCAN without spin–orbit coupling or phonons, as the bare bands' conductivity masses, averaged over each edge's carriers at 300 K", "program": "The DFT code and BoltzTraP2 26.3.1"}, "notes": ["A carrier's mass is the harmonic mean over directions.", "The distance to the next band is the least at one k-point, among the states within 0.1 eV of the edge.", "The moments are held in their order, which a real crystal may have lost at 300 K. Another order, even of nearly the same energy, can halve or double a heavy mass.", "Values are capped at 50 mₑ. A heavier mass is only rough, and the interpolation's noise can make it far too light.", "The remaining notes are on the crystal's structure and ground state.", "r²SCAN can choose the wrong magnetic order, or give one to a crystal that really has none."], "caution": "Some of these results are doubtful; see the notes after them.", "structure": {"cell": {"a": 11.13, "b": 5.617, "c": 7.562, "beta": 130.65}, "sites": [["K", "4c", 0.1199, 0, 0.8308], ["K", "4c", 0.1958, 0.5366, 0.6034], ["Ru", "2a", 0, 0.4814, 0], ["O", "2a", 0, 0.1629, 0], ["O", "4c", 0.0731, 0.4926, 0.824], ["O", "4c", 0.1847, 0.6179, 0.2458]], "relaxed_in": "r²SCAN", "starting_structure": "a calculated one from the Alexandria database"}, "values": {"electron_mass_mₑ": 15, "electron_masses_by_direction_mₑ": {"along b": 5.3, "along a": "over 50", "normal to the ab plane": "over 50"}, "electron_density_of_states_mass_mₑ": 13, "effective_density_of_conduction_states_at_300_K_per_cm3": 1.1e+21, "distance_to_the_next_conduction_band_of_its_spin_eV": 0.02, "hole_mass_mₑ": 41, "hole_masses_by_direction_mₑ": {"along b": 16, "at 8° from a": "over 50", "at 8° from the normal to the ab plane": "over 50"}, "hole_density_of_states_mass_mₑ": 31, "effective_density_of_valence_states_at_300_K_per_cm3": 4.2e+21, "distance_to_the_next_valence_band_of_its_spin_eV": 0.0}, "ground_state": {"method": "r²SCAN", "program": "dft", "energy_above_hull_meV_per_atom": 25, "magnetic_order": "antiferromagnetic"}, "notes_on_the_results": {"notes": ["Electrons: 5.34 mₑ along b, 65 along a and 310 normal to the ab plane, with a harmonic mean of 14.6. Their density-of-states mass, with all bands and valleys, is 12.8 mₑ. At the edge's own wavevector, the next band of its spin lies 0.13 eV higher. Among the states within 0.1 eV of the edge, that vertical distance falls to about 0.02 eV.", "Holes: 16.5 mₑ along b, 140 at 8° from a and 180 at 8° from the normal to the ab plane, with a harmonic mean of 41.0. Their density-of-states mass, with all bands and valleys, is 30.5 mₑ. At the edge's own wavevector, the next band of its spin lies 0.01 eV lower. Among the states within 0.1 eV of the edge, that vertical distance falls to zero.", "The gap of these bands, 1.35 eV, is well under HSE06's, 2.66, so their edges may be other states than the real ones, or have other shapes.", "The magnetic cell is twice as large as the crystal's primitive cell. That folds the bands, so the next band can be the same one, brought from another wavevector.", "The remaining notes are on the crystal's structure and ground state.", "The crystal's relaxation began in space group I4 with 10 atoms in the primitive cell, and didn't keep that symmetry.", "The crystal lies 25 meV per atom above another structure of this formula, one built by analogy with a form of K₄MoO₅, in space group P-1.", "Without a U, the gap in r²SCAN of a compound with moments on an open d shell can be several times too narrow.", "The ground state leaves out spin–orbit coupling, which is strong on Ru, and can change or remove the moments, and with them the order and any gap."], "on_the_method": {"known_error": "We have no test on magnets or on bands as narrow as its electrons' and holes', whose masses depend strongly on the functional, and whose real carriers often hop as small polarons."}}, "run_times": {"this_property": ["r²SCAN single point with band energies, 5 runs (20 atoms, 120 k-points, spin-polarised): from 32 s (bands at 2 k-points) to 3.1 min (bands at 320 k-points) on 16 vCPUs, summing to 7.8 min.", "BoltzTraP2, band interpolation and Boltzmann transport (20 atoms, 10 bands, 284 irreducible k-points): 8 s on 4 vCPUs (Intel Xeon).", "Together these used 2.1 vCPU-hours."]}}